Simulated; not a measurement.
{"formula": "SrAg2Te2", "space_group": "P-3m1", "property": "effective masses", "method": {"name": "r²SCAN+rVV10 without spin–orbit coupling or phonons, as the bare bands' conductivity masses, averaged over each edge's carriers at 300 K", "program": "The DFT code and BoltzTraP2 26.3.1", "known_error": "In our tests against HSE06 with spin–orbit coupling, r²SCAN's mean masses were 8% off for the electrons of 12 semiconductors and 13% off for the holes of nine, which were mostly too light."}, "notes": ["A carrier's mass is the harmonic mean over directions.", "The distance to the next band is the least at one k-point, among the states within 0.1 eV of the edge.", "Spin–orbit coupling on its heavy atoms can change the masses markedly.", "Spin–orbit coupling splits a degenerate valence top, and can make the holes' density-of-states mass lighter.", "The remaining notes are on the crystal's structure and ground state.", "r²SCAN+rVV10 puts Cu's and Ag's filled d levels too high, so such a compound's gap is typically 0.6 to 1.1 eV too narrow, and can close.", "With spin–orbit coupling a gap in r²SCAN+rVV10 is usually too narrow, so it needn't be nearer the real one than the gap without."], "caution": "The crystal's structure or ground state is in some doubt; see the notes after the results.", "structure": {"cell": {"a": 4.661, "c": 7.665}, "sites": [["Ag", "2d", "1/3", "2/3", 0.3789], ["Sr", "1a", 0, 0, 0], ["Te", "2d", "1/3", "2/3", 0.7525]], "relaxed_in": "r²SCAN+rVV10", "starting_structure": "a calculated one from the Open Quantum Materials Database"}, "values": {"electron_mass_mₑ": 0.15, "electron_density_of_states_mass_mₑ": 0.15, "effective_density_of_conduction_states_at_300_K_per_cm3": 1.4e+18, "conduction_bottom_at": "Γ", "distance_to_the_next_conduction_band_eV": 0.67, "hole_mass_mₑ": 0.49, "hole_masses_by_direction_mₑ": {"in the ab plane": 0.42, "along c": 0.77}, "hole_density_of_states_mass_mₑ": 0.9, "effective_density_of_valence_states_at_300_K_per_cm3": 2.1e+19, "valence_top_at": "Γ", "distance_to_the_next_valence_band_eV": 0.0}, "ground_state": {"method": "r²SCAN+rVV10", "program": "dft", "energy_above_hull_meV_per_atom": 21, "magnetic_order": "none"}, "notes_on_the_results": {"notes": ["Two bands meet at the valence top.", "The remaining notes are on the crystal's structure and ground state.", "Learned potentials relaxed some other structures of this formula and put them higher, and DFT didn't calculate them, so one may still be lower."]}, "run_times": {"this_property": ["r²SCAN+rVV10 single point with band energies, 3 runs (5 atoms, 75 k-points): from 9 s (bands at 54 k-points) to 11 s (bands at 151 k-points) on 4 vCPUs (AMD EPYC), summing to 30 s.", "r²SCAN+rVV10 single point with band energies, 4 runs (5 atoms, 75 k-points): from 6 s (bands at 258 k-points) to 11 s (bands at 320 k-points) on 16 vCPUs (AMD EPYC), summing to 32 s.", "BoltzTraP2, band interpolation and Boltzmann transport (5 atoms, 4 bands, 686 irreducible k-points): 31 s on 4 vCPUs (AMD EPYC).", "Together these used 13 vCPU-minutes."]}}